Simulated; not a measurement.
{"formula": "TaRh6Pt2", "space_group": "C2/m", "property": "Bader charges", "method": {"name": "r²SCAN, with Bader's analysis of the density", "program": "our DFT code", "known_error": "In our tests on over 100 crystals, our DFT code's and VASP's mean charges of an element differed by 0.01 e in the median, and by about 0.3 e at most, in perchlorates, where our DFT code's match a calculation with all the electrons."}, "notes": ["Sites are numbered by element in the order of the structure's list, and are given only where an element's atoms differ by 0.05 e or more.", "A Bader charge is not an oxidation state: in a salt it's usually smaller, and in an alloy it also counts how the atoms share the space.", "Our own script averages the atoms' charges, and gives any maximum of the density on a bond between two like atoms of a non-metal or metalloid to those atoms.", "Electrons between the atoms, as in an electride, count as an atom's unless the density has a maximum there.", "The values leave out spin–orbit coupling."], "structure": {"cell": {"a": 8.627, "b": 3.867, "c": 8.175, "beta": 107.92}, "sites": [["Ta", "2a", 0, 0, 0], ["Rh", "4i", 0.0021, 0, 0.3319], ["Rh", "4i", 0.3351, 0, 0.1145], ["Rh", "4i", 0.3389, 0, 0.4491], ["Pt", "4i", 0.3333, 0, 0.7774]], "relaxed_in": "r²SCAN", "starting_structure": "a calculated one from the Alexandria database"}, "values": {"mean_charges_e": {"Ta": 1.69, "Rh": -0.1, "Pt": -0.56}, "charges_of_unlike_sites_e": {"Rh1": -0.05, "Rh2": -0.27, "Rh3": 0.03}, "mean_basin_volumes_Å3": {"Ta": 11.7, "Rh": 14.2, "Pt": 16.4}}, "ground_state": {"method": "r²SCAN", "program": "our DFT code", "energy_above_hull_meV_per_atom": 37, "magnetic_order": "none"}, "run_times": {"this_property": ["Our DFT code, r²SCAN single point with Bader charges (9 atoms, 675 k-points): 14 s on 16 vCPUs (AMD EPYC)."]}}